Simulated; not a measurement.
{"formula": "Cs4Th2(P2S6)3", "space_group": "P-1", "property": "electric field gradients and quadrupole couplings", "method": {"name": "r²SCAN+rVV10", "program": "dft", "known_error": "In our tests on 74 crystals, 83 quadrupole couplings of various elements lay typically 10% from the measured ones, and within 25% four times in five, though small ones can be far off."}, "notes": ["The gradients are for atoms at rest. Vzz is the tensor's principal value of largest size. A coupling is the size of eQVzz/h, for the isotope's tabulated quadrupole moment Q (Stone, IAEA, INDC(NDS)-0833, 2021). A site's number counts its element's sites in the structure's order.", "Spin–orbit coupling is left out, which can move the gradients at and beside Th. In our tests it moved some heavy elements' by next to nothing, and Bi's in Bi₂Se₃ by over half.", "We haven't compared a gradient at Th1 and Th2 with measurement, so the known error doesn't cover it.", "The remaining notes are on the crystal's structure and ground state.", "The gap in r²SCAN+rVV10 is typically 20 to 30% too narrow, by our tests."], "caution": "Some of these results are doubtful; see the notes after them.", "values": {"sites": {"Cs1": {"Vzz_1e21_V_per_m2": 4.95, "asymmetry": 0.94, "isotope": "133Cs", "quadrupole_coupling_size_MHz": 0.411, "highest_NQR_line_MHz": 0.08}, "Cs2": {"Vzz_1e21_V_per_m2": -5.63, "asymmetry": 0.73, "isotope": "133Cs", "quadrupole_coupling_size_MHz": 0.467, "highest_NQR_line_MHz": 0.094}, "Cs3": {"Vzz_1e21_V_per_m2": 2.64, "asymmetry": 0.81, "isotope": "133Cs", "quadrupole_coupling_size_MHz": 0.219, "highest_NQR_line_MHz": 0.044}, "Cs4": {"Vzz_1e21_V_per_m2": -4.16, "asymmetry": 0.97, "isotope": "133Cs", "quadrupole_coupling_size_MHz": 0.345, "highest_NQR_line_MHz": 0.066}, "Th1": {"Vzz_1e21_V_per_m2": 11.9, "asymmetry": 0.68, "isotope": "229Th", "quadrupole_coupling_size_MHz": 893, "highest_NQR_line_MHz": 249}, "Th2": {"Vzz_1e21_V_per_m2": 17.4, "asymmetry": 0.83, "isotope": "229Th", "quadrupole_coupling_size_MHz": 1310, "highest_NQR_line_MHz": 356}, "P1": {"Vzz_1e21_V_per_m2": -1.63, "asymmetry": 0.6}, "P2": {"Vzz_1e21_V_per_m2": -1.99, "asymmetry": 0.44}, "P3": {"Vzz_1e21_V_per_m2": -1.76, "asymmetry": 0.75}, "P4": {"Vzz_1e21_V_per_m2": 1.71, "asymmetry": 0.45}, "P5": {"Vzz_1e21_V_per_m2": -2.12, "asymmetry": 0.57}, "P6": {"Vzz_1e21_V_per_m2": -1.87, "asymmetry": 0.56}, "S1": {"Vzz_1e21_V_per_m2": 18.2, "asymmetry": 0.07, "Vzz_axis": "towards a neighbouring P", "isotope": "33S", "quadrupole_coupling_size_MHz": 30.5, "highest_NQR_line_MHz": 15.3}, "S2": {"Vzz_1e21_V_per_m2": 18.0, "asymmetry": 0.07, "Vzz_axis": "towards a neighbouring P", "isotope": "33S", "quadrupole_coupling_size_MHz": 30.3, "highest_NQR_line_MHz": 15.2}, "S3": {"Vzz_1e21_V_per_m2": 18.4, "asymmetry": 0.14, "Vzz_axis": "towards a neighbouring P", "isotope": "33S", "quadrupole_coupling_size_MHz": 30.8, "highest_NQR_line_MHz": 15.5}, "S4": {"Vzz_1e21_V_per_m2": 16.9, "asymmetry": 0.19, "Vzz_axis": "towards a neighbouring P", "isotope": "33S", "quadrupole_coupling_size_MHz": 28.4, "highest_NQR_line_MHz": 14.3}, "S5": {"Vzz_1e21_V_per_m2": 17.0, "asymmetry": 0.22, "Vzz_axis": "towards a neighbouring P", "isotope": "33S", "quadrupole_coupling_size_MHz": 28.6, "highest_NQR_line_MHz": 14.4}, "S6": {"Vzz_1e21_V_per_m2": 17.0, "asymmetry": 0.26, "Vzz_axis": "towards a neighbouring P", "isotope": "33S", "quadrupole_coupling_size_MHz": 28.5, "highest_NQR_line_MHz": 14.4}, "S7": {"Vzz_1e21_V_per_m2": 17.5, "asymmetry": 0.45, "Vzz_axis": "towards a neighbouring P", "isotope": "33S", "quadrupole_coupling_size_MHz": 29.3, "highest_NQR_line_MHz": 15.1}, "S8": {"Vzz_1e21_V_per_m2": 17.0, "asymmetry": 0.32, "Vzz_axis": "towards a neighbouring P", "isotope": "33S", "quadrupole_coupling_size_MHz": 28.5, "highest_NQR_line_MHz": 14.5}, "S9": {"Vzz_1e21_V_per_m2": 18.5, "asymmetry": 0.24, "Vzz_axis": "towards a neighbouring P", "isotope": "33S", "quadrupole_coupling_size_MHz": 31.1, "highest_NQR_line_MHz": 15.7}, "S10": {"Vzz_1e21_V_per_m2": 16.4, "asymmetry": 0.22, "Vzz_axis": "towards a neighbouring P", "isotope": "33S", "quadrupole_coupling_size_MHz": 27.6, "highest_NQR_line_MHz": 13.9}, "S11": {"Vzz_1e21_V_per_m2": 16.1, "asymmetry": 0.13, "Vzz_axis": "towards a neighbouring P", "isotope": "33S", "quadrupole_coupling_size_MHz": 27.0, "highest_NQR_line_MHz": 13.6}, "S12": {"Vzz_1e21_V_per_m2": 16.5, "asymmetry": 0.21, "Vzz_axis": "towards a neighbouring P", "isotope": "33S", "quadrupole_coupling_size_MHz": 27.7, "highest_NQR_line_MHz": 13.9}, "S13": {"Vzz_1e21_V_per_m2": 17.6, "asymmetry": 0.23, "Vzz_axis": "towards a neighbouring P", "isotope": "33S", "quadrupole_coupling_size_MHz": 29.5, "highest_NQR_line_MHz": 14.9}, "S14": {"Vzz_1e21_V_per_m2": 17.6, "asymmetry": 0.53, "Vzz_axis": "towards a neighbouring P", "isotope": "33S", "quadrupole_coupling_size_MHz": 29.6, "highest_NQR_line_MHz": 15.5}, "S15": {"Vzz_1e21_V_per_m2": 16.5, "asymmetry": 0.26, "Vzz_axis": "towards a neighbouring P", "isotope": "33S", "quadrupole_coupling_size_MHz": 27.7, "highest_NQR_line_MHz": 14.0}, "S16": {"Vzz_1e21_V_per_m2": 15.9, "asymmetry": 0.14, "Vzz_axis": "towards a neighbouring P", "isotope": "33S", "quadrupole_coupling_size_MHz": 26.6, "highest_NQR_line_MHz": 13.3}, "S17": {"Vzz_1e21_V_per_m2": 17.0, "asymmetry": 0.22, "Vzz_axis": "towards a neighbouring P", "isotope": "33S", "quadrupole_coupling_size_MHz": 28.6, "highest_NQR_line_MHz": 14.4}, "S18": {"Vzz_1e21_V_per_m2": 17.2, "asymmetry": 0.22, "Vzz_axis": "towards a neighbouring P", "isotope": "33S", "quadrupole_coupling_size_MHz": 28.9, "highest_NQR_line_MHz": 14.6}}}, "structure": {"cell": {"a": 12.304, "b": 12.456, "c": 12.501, "alpha": 114.53, "beta": 102.61, "gamma": 100.06}, "sites": [["Cs", "2i", 0.0994, 0.0662, 0.2596], ["Cs", "2i", 0.1247, 0.3523, 0.8961], ["Cs", "2i", 0.1681, 0.7294, 0.5538], ["Cs", "2i", 0.3515, 0.4269, 0.271], ["Th", "2i", 0.3528, 0.8205, 0.0027], ["Th", "2i", 0.3883, 0.2145, 0.6778], ["P", "2i", 0.2158, 0.0473, 0.9894], ["P", "2i", 0.2223, 0.3681, 0.5509], ["P", "2i", 0.2334, 0.6974, 0.1858], ["P", "2i", 0.2993, 0.5304, 0.7433], ["P", "2i", 0.3164, 0.0844, 0.8739], ["P", "2i", 0.3551, 0.8622, 0.3586], ["S", "2i", 0.1121, 0.1529, 0.0235], ["S", "2i", 0.1193, 0.4004, 0.4303], ["S", "2i", 0.1319, 0.5822, 0.2198], ["S", "2i", 0.1454, 0.8615, 0.8751], ["S", "2i", 0.1495, 0.2312, 0.5871], ["S", "2i", 0.155, 0.7725, 0.0863], ["S", "2i", 0.1718, 0.5811, 0.8108], ["S", "2i", 0.2027, 0.0549, 0.7136], ["S", "2i", 0.2637, 0.9674, 0.4465], ["S", "2i", 0.3377, 0.0718, 0.1414], ["S", "2i", 0.3548, 0.6321, 0.1089], ["S", "2i", 0.368, 0.3284, 0.5129], ["S", "2i", 0.3975, 0.4594, 0.8376], ["S", "2i", 0.3995, 0.6818, 0.7518], ["S", "2i", 0.4177, 0.97, 0.8629], ["S", "2i", 0.4266, 0.2586, 0.9503], ["S", "2i", 0.4442, 0.7863, 0.4492], ["S", "2i", 0.4647, 0.9395, 0.2892]], "relaxed_in": "r²SCAN+rVV10", "starting_structure": "a calculated one from the Materials Project"}, "ground_state": {"method": "r²SCAN+rVV10", "program": "dft", "energy_above_hull_meV_per_atom": 0, "magnetic_order": "none"}, "notes_on_the_results": {"notes": ["By Löwdin's projections, S1's p orbital along the axis of Vzz holds 1.16 electrons, and the two across it 1.69 each on average; S3's p orbital along the axis of Vzz holds 1.16 electrons, and the two across it 1.70 each on average; S9's p orbital along the axis of Vzz holds 1.17 electrons, and the two across it 1.70 each on average. These counts move charge from anions to cations, so they compare only between sites with like neighbours, and to about 0.03 electron. In our tests such counts followed large changes of a gradient, but not always those of about 10%.", "Where the asymmetry is near 1, Vzz's sign and axis say little."]}, "run_times": {"this_property": ["r²SCAN+rVV10 single point with electric field gradients (60 atoms, 3×3×3 k-mesh): 62 s on 16 vCPUs (AMD EPYC).", "r²SCAN+rVV10 single point (60 atoms, 3×3×3 k-mesh): 1.9 min on 16 vCPUs (AMD EPYC).", "Together these used 47 vCPU-minutes."]}}